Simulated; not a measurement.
{"formula": "Ti2InC", "space_group": "R-3m", "property": "relaxed structure and formation energy", "method": {"name": "r²SCAN", "program": "dft", "known_error": "On alloys and other crystals with few anions or none in our tests, it missed measured formation enthalpies by 0.05 eV per atom and volumes by 1.5% on average. Its competing phases and elements may have used any of our builds. Put on one zero, their energies agreed within 0.13 meV per atom in nine of ten, but about one magnetic run in fifty ended in another state."}, "notes": ["A learned potential took the relaxation's first steps, and DFT finished it. No distortion of lower symmetry was looked for, except any that an order of spins or orbitals brings, so the crystal may be unstable against one.", "The hull is built from a list of measured and predicted phases of these elements, in the same method. Most of those were relaxed by a learned potential and then loosely by DFT, which in a few left the potential's cell as it was.", "In our tests the cohesive energies of 22 transition metals missed by 0.4 eV per atom on average, and a compound carries its elements' errors in proportion.", "The states at the Fermi level are averaged over about 0.1 eV.", "The formation energy is relative to ω-Ti (lower in r²SCAN than its usual form), tetragonal In and graphite."], "structure": {"cell": {"a": 3.132, "c": 21.228}, "sites": [["Ti", "6c", 0, 0, 0.2189], ["In", "3a", 0, 0, 0], ["C", "3b", 0, 0, 0.5]], "relaxed_in": "r²SCAN", "before_relaxation": {"source": "a calculated one from the Alexandria database", "space_group": "R-3m", "cell": {"a": 3.147, "c": 21.35}, "sites": [["Ti", "6c", 0, 0, 0.2187], ["In", "3a", 0, 0, 0], ["C", "3b", 0, 0, 0.5]]}}, "values": {"formation_energy_eV_per_atom": -0.766, "energy_above_hull_meV_per_atom": 29, "cohesive_energy_eV_per_atom": 5.61, "band_gap_eV": 0.0, "states_at_fermi_level_per_eV_per_atom": 0.32, "unenhanced_sommerfeld_coefficient_mJ_per_K2_per_mol_of_atoms": 0.76, "density_g_per_cm3": 6.15, "volume_Å3_per_atom": 15.03, "magnetic_order": "none", "dimensions_of_bonding": 3, "is_polar": false, "nearest_neighbours_Å": {"Ti–C": 2.12, "Ti–In": 3.03}, "neighbours": {"Ti": "3 C at 2.12 Å, 9 Ti (3 at 2.86 and 6 at 3.13 Å) and 3 In at 3.03 Å", "In": "6 Ti at 3.03 Å and 6 In at 3.13 Å [cuboctahedron]", "C": "6 Ti at 2.12 Å [CTi₆ octahedron, angles 85 to 95°]"}, "lowest_mixture_of_other_formulas": [{"formula": "Ti5In2C3", "space_group": "R-3m", "share_of_atoms": 0.833, "formation_energy_eV_per_atom": -0.849, "structure_is_by_analogy": true}, {"formula": "TiIn", "space_group": "P4/mmm", "share_of_atoms": 0.167, "formation_energy_eV_per_atom": -0.263, "structure_is_from": "the Materials Project"}], "energy_above_that_mixture_meV_per_atom": -14}, "measured": ["Measured on Ti2InC (P63/mmc): band gap 0 eV (a metal, no gap).", "Measured on Ti2InC (P63/mmc): density 6.2 g/cm³ (theoretical density from lattice parameters).", "Measured on Ti2InC (P63/mmc): density 6.19 g/cm³ (X-ray diffraction)."], "notes_on_the_results": {"notes": ["Through its 3 C, Ti shares edges with 3 Ti, and corners with 9 Ti (Ti–C–Ti 95 to 180°). That count leaves out In.", "The crystal lies 29 meV per atom above another structure of this formula, one from the Materials Project in space group P6_3/mmc. That structure has a formation energy of −0.794 eV per atom and 15.0 Å³ per atom, and is listed with 8 atoms in its primitive cell. On its own mesh of k-points, that structure's gap is zero in r²SCAN. The Materials Project or the COD lists a sample in that space group.", "No lower state came from starting with parallel spins."]}, "run_times": {"relaxation_and_ground_state": ["The learned potential PET-MAD, first guess at the structure, which DFT may not use (4 atoms): 13 s on 4 vCPUs (Intel Xeon).", "r²SCAN single point, 4 runs (4 atoms): from 7 s (200 k-points, spin-polarised) to 8 s (675 k-points, spin-polarised, light settings) on 4 vCPUs (Intel Xeon), summing to 29 s.", "r²SCAN relaxation (4 atoms, 722 k-points, 6 steps): 17 s on 4 vCPUs (Intel Xeon).", "r²SCAN relaxation (4 atoms, 4,624 k-points, 5 steps): 20 s on 16 vCPUs (Intel Xeon).", "r²SCAN single point with band energies (4 atoms, 800 k-points, bands at 391 k-points): 19 s on 4 vCPUs (Intel Xeon).", "Together these used 11 vCPU-minutes."]}}